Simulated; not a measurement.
{"formula": "Ni2SbTe3", "space_group": "C2/m", "property": "relaxed structure and formation energy", "method": {"name": "r²SCAN", "program": "dft", "known_error": "On layered and molecular crystals in our tests, it missed measured formation enthalpies by 0.09 eV per atom on average, and without dispersion forces made volumes 4% too large. Its competing phases and elements may have used any of our builds. Put on one zero, their energies agreed within 0.13 meV per atom in nine of ten, but about one magnetic run in fifty ended in another state."}, "notes": ["A learned potential took the relaxation's first steps, and DFT finished it. No distortion of lower symmetry was looked for, except any that an order of spins or orbitals brings, so the crystal may be unstable against one.", "The values with spin–orbit coupling rest on a further run, with no atom moved. All the others leave it out.", "The hull is built from a list of measured and predicted phases of these elements, in the same method. Most of those were relaxed by a learned potential and then loosely by DFT, which in a few left the potential's cell as it was.", "In our tests the cohesive energies of 22 transition metals missed by 0.4 eV per atom on average, and a compound carries its elements' errors in proportion.", "The states at the Fermi level are averaged over about 0.1 eV.", "A label such as Ni1 counts that element's sites, in the structure's order.", "The formation energy is relative to ferromagnetic fcc Ni, rhombohedral Sb and trigonal Te."], "values": {"formation_energy_eV_per_atom": -0.196, "energy_above_hull_meV_per_atom": 45, "cohesive_energy_eV_per_atom": 3.31, "band_gap_eV": 0.0, "states_at_fermi_level_per_eV_per_atom": 0.59, "unenhanced_sommerfeld_coefficient_mJ_per_K2_per_mol_of_atoms": 1.4, "density_g_per_cm3": 7.51, "volume_Å3_per_atom": 22.91, "magnetic_order": "none", "formation_energy_with_spin_orbit_eV_per_atom": -0.194, "band_gap_with_spin_orbit_eV": 0.0, "states_at_fermi_level_with_spin_orbit_per_eV_per_atom": 0.58, "dimensions_of_bonding": 2, "is_polar": false, "nearest_neighbours_Å": {"Ni–Te": 2.54, "Ni–Sb": 2.6}, "neighbours": {"Ni1": "4 Te at 2.54 Å and 2 Sb at 2.60 Å", "Ni2": "6 Te at 2.61 Å [NiTe₆ octahedron, angles 82 to 98°]", "Ni3": "4 Te at 2.54 Å and 2 Sb at 2.60 Å", "Sb": "3 Ni at 2.60 Å and 6 Te at 3.39 to 3.48 Å [6 more Te at 3.86 Å]", "Te1": "3 Ni (2 at 2.54 and 1 at 2.61 Å) and 2 Sb at 3.40 and 3.47 Å", "Te2": "3 Ni (2 at 2.54 and 1 at 2.61 Å) and 2 Sb at 3.39 and 3.48 Å"}, "shortest_distances_of_other_pairs_Å": {"Ni–Ni": 3.86}, "lowest_mixture_of_other_formulas": [{"formula": "Ni2SbTe2", "space_group": "P6_3/mmc", "share_of_atoms": 0.595, "formation_energy_eV_per_atom": -0.272, "structure_is_from": "the Materials Project"}, {"formula": "NiTe2", "space_group": "P-3m1", "share_of_atoms": 0.286, "formation_energy_eV_per_atom": -0.225, "structure_is_from": "the Materials Project"}, {"formula": "Sb2Te3", "space_group": "R-3m", "share_of_atoms": 0.119, "formation_energy_eV_per_atom": -0.126, "structure_is_from": "the Materials Project"}], "energy_above_that_mixture_meV_per_atom": 45}, "structure": {"cell": {"a": 13.387, "b": 7.716, "c": 5.323, "beta": 90.18}, "sites": [["Ni", "2a", 0, 0, 0], ["Ni", "2b", 0, 0.5, 0], ["Ni", "4e", 0.25, 0.25, 0], ["Sb", "4i", 0.1668, 0, 0.2515], ["Te", "4i", 0.3293, 0, 0.7619], ["Te", "8j", 0.0852, 0.2442, 0.7618]], "relaxed_in": "r²SCAN", "before_relaxation": {"source": "a calculated one from the Alexandria database", "space_group": "C2/m", "cell": {"a": 13.419, "b": 7.754, "c": 5.247, "beta": 91.57}, "sites": [["Ni", "2a", 0, 0, 0], ["Ni", "2b", 0, 0.5, 0], ["Ni", "4e", 0.25, 0.25, 0], ["Sb", "4i", 0.1698, 0, 0.2594], ["Te", "4i", 0.3266, 0, 0.7549], ["Te", "8j", 0.0827, 0.2447, 0.7555]]}}, "notes_on_the_results": {"notes": ["The crystal's structure is within 0.1 Å of space group P-3m1.", "Through their 4 Te, Ni1 and Ni3 each share edges with 2 Ni and 4 Sb, and corners with 4 Ni (Ni–Te–Ni 99°). Through its 6 Te, Ni2 shares edges with 6 Ni, and corners with 12 Sb. Through its 6 Te, Sb shares faces with 2 Sb, edges with 6 Ni, and corners with 6 Ni.", "The strongest bonds, judged by their lengths, form layers, and the shortest contact between those is Sb–Te at 3.47 Å.", "No other structure of this formula was found to lie lower.", "No lower state came from starting with parallel or opposed spins."]}, "run_times": {"relaxation_and_ground_state": ["The learned potential PET-OMat, first guess at the structure, which DFT may not use (12 atoms): 12 s on 4 vCPUs (AMD EPYC).", "r²SCAN single point, 4 runs (12 atoms): from 14 s (120 k-points, light settings) to 21 s (36 k-points, spin-polarised) on 4 vCPUs (AMD EPYC), summing to 67 s.", "r²SCAN single point, 6 runs (spin-polarised, light settings): from 10 s (12 atoms, 120 k-points) to 49 s (24 atoms, 64 k-points) on 16 vCPUs (AMD EPYC), summing to 2.3 min.", "r²SCAN relaxation, 3 runs (12 atoms): from 14 s (160 k-points, 2 steps) to 30 s (320 k-points, 5 steps) on 16 vCPUs (AMD EPYC), summing to 59 s.", "r²SCAN single point with band energies (12 atoms, 150 k-points, bands at 242 k-points): 31 s on 16 vCPUs (AMD EPYC).", "r²SCAN single point with density of states (12 atoms, 72 k-points, 576-point k-mesh for the density of states): 17 s on 16 vCPUs (AMD EPYC).", "r²SCAN+SOC single point with density of states (12 atoms, 72 k-points, 576-point k-mesh for the density of states): 48 s on 16 vCPUs (AMD EPYC).", "Together these used 84 vCPU-minutes."]}}